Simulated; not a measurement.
{"formula": "IrAsTe", "space_group": "P2_13", "property": "band gap", "method": {"name": "HSE06, without phonons or spin–orbit coupling, but for the values that name the coupling", "program": "dft", "known_error": "In our tests on nine compounds of Pd, Pt or Ir without moments, none an oxide, fluoride or chloride, HSE06 missed the measured gap by 0.3 eV on average, either way."}, "notes": ["In our tests on eight semiconductors of Ru or Ir, HSE06's gaps were 0.3 eV wider than measured on average, and r²SCAN's were the nearer in six.", "HSE06's band edges were sought on its k-mesh, at points where the ground state's bands lie at or near their edges, and where its own levels pointed to a narrower gap. So a place that symmetry doesn't fix is usually taken from those bands, and is only rough.", "The change that spin–orbit coupling makes to the gap is from HSE06 made self-consistent with it.", "Coordinates of k are in the reciprocal axes of the conventional cell."], "structure": {"cell": {"a": 6.204}, "sites": [["Ir", "4a", 0.0111, 0.0111, 0.0111], ["As", "4a", 0.6221, 0.6221, 0.6221], ["Te", "4a", 0.3784, 0.3784, 0.3784]], "relaxed_in": "r²SCAN", "starting_structure": "a calculated one from the Materials Project"}, "values": {"band_gap_eV": 1.48, "gap_type": "indirect", "valence_top_at": "near k = (0.38, 0, 0.35)", "conduction_bottom_at": "Γ", "least_direct_gap_eV": 2.01, "least_direct_gap_at": "near k = (0.23, 0.03, 0.03)", "band_gap_with_spin_orbit_eV": 1.43, "least_direct_gap_with_spin_orbit_eV": 1.95}, "ground_state": {"method": "r²SCAN", "program": "dft", "energy_above_hull_meV_per_atom": 0, "band_gap_eV": 1.08, "band_gap_with_spin_orbit_eV": 1.03, "magnetic_order": "none"}, "run_times": {"this_property": ["HSE06 single point with band energies, 2 runs (12 atoms): 32 s (3×3×3 k-mesh, bands at 2 k-points) and 50 s (54 k-points, bands at 3 k-points) on 16 vCPUs (AMD EPYC).", "HSE06+SOC single point with band energies (12 atoms, 3×3×3 k-mesh, bands at 2 k-points): 3.0 min on 32 vCPUs (AMD EPYC).", "Together these used 2.0 vCPU-hours."]}}